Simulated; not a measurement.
{"formula": "MnPd7Sb2", "space_group": "I4/mmm", "property": "plasma frequency and Fermi velocity", "method": {"name": "r²SCAN", "program": "The DFT code and BoltzTraP2 26.3.1", "known_error": "In our tests on 28 metals, its plasma frequencies missed the measured ones by 13% in the median and were mostly too high, most of all in the magnets Fe and FeSn, at 1.7 and 2.6 times the measured."}, "notes": ["BoltzTraP2 interpolated the bands from 119 irreducible k-points. The sums over the Fermi surface are at 300 K, without spin–orbit coupling. The plasma frequency is Drude's, unscreened. All electrons are taken to have one mean free path λ, which isn't calculated. Correlations that make electrons heavier are left out.", "These are the figures of the magnetic order that is given, and can change much with that order.", "The remaining notes are on the crystal's structure and ground state.", "r²SCAN can give a metal moments that are too large, or that the real one lacks, and can choose the wrong order."], "caution": "The crystal's structure or ground state is in some doubt; see the notes after the results.", "structure": {"cell": {"a": 4.001, "c": 21.828}, "sites": [["Mn", "2a", 0, 0, 0], ["Pd", "2b", 0, 0, 0.5], ["Pd", "4d", 0, 0.5, 0.25], ["Pd", "8g", 0, 0.5, 0.0878], ["Sb", "4e", 0, 0, 0.3331]], "relaxed_in": "r²SCAN", "starting_structure": "a calculated one from the Alexandria database"}, "values": {"plasma_frequency_eV": 4.86, "rms_fermi_velocity_1e5_m_per_s": 7.24, "resistivity_times_mean_free_path_1e-16_ohm_m2": 16.6, "lowest_plasma_frequency_eV": 4.6, "highest_plasma_frequency_eV": 5.34, "resistivity_times_mean_free_path_along_best_axis_1e-16_ohm_m2": 14.6, "resistivity_times_mean_free_path_along_worst_axis_1e-16_ohm_m2": 17.9, "spin_polarisation_of_current_percent": 19}, "ground_state": {"method": "r²SCAN", "program": "dft", "energy_above_hull_meV_per_atom": 52, "magnetic_order": "ferromagnetic", "kind_of_order_is_decided_in_this_method": false}, "notes_on_the_results": {"notes": ["The plasma frequency is 4.60 eV in the ab plane and 5.34 along c, with a root mean square of 4.86.", "The resistivity times λ is 17.9 × 10⁻¹⁶ Ω m² in the ab plane and 14.6 along c, with a harmonic mean of 16.6.", "The mean plasma frequency is 3.74 eV for the majority spin and 3.10 eV for the minority spin, which add in squares. In these sums the two spins have 0.17 and 0.13 states per eV and atom, with root-mean-square velocities of 7.48 and 6.94 × 10⁵ m/s. With one relaxation time, the current's spin polarisation is 19%, in favour of the majority spin.", "The remaining notes are on the crystal's structure and ground state.", "The magnetic order is undecided, since the lowest states are too close to rank with confidence."]}, "run_times": {"this_property": ["r²SCAN single point with band energies, 3 runs (10 atoms, 576 k-points, spin-polarised): from 14 s (bands at 119 k-points) to 28 s (bands at 320 k-points) on 16 vCPUs (AMD EPYC), summing to 59 s.", "BoltzTraP2, band interpolation and Boltzmann transport, 2 runs (10 atoms, 14 bands): 13 s (60 irreducible k-points) and 14 s (119 irreducible k-points) on 4 vCPUs (AMD EPYC).", "Together these used 18 vCPU-minutes."]}}